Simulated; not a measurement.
{"material": "amorphous In₁₂Se₈₈", "family": "selector and phase-change alloys", "design": {"base": "Se", "second": "In", "second_percent": 12, "third": null, "third_percent": 0, "fourth": null, "fourth_percent": 0}, "nominal_atomic_percent": {"In": 12.0, "Se": 88.0}, "method": "One cell of this glass, which learned potentials quenched from the melt and DFT then relaxed. One cell's values scatter about the glass's. The melts were cooled under a load, which was chosen to bring six trial glasses near their measured densities. So fast a quench leaves more disorder than a real glass has, and the composition may really crystallise or unmix. VASP then calculated the cells in r²SCAN+rVV10 at one k-point, without spin. A cell counts as relaxed if no force is over 0.15 eV/Å. A learned potential proposes how the ions follow a strain or a field, and directions in which it slides are pinned. That can leave one cell's modulus a fifth too high. The moduli are Voigt's averages, an upper bound. Neighbours are counted within 0.4 Å of the sum of their covalent radii but not across four-membered rings, and their means are over the atoms. The mean bond length averages each kind of bond's median. The formation energy is from the elements' crystals and molecules, whose runs had their own cutoff and k-meshes, with no correction. The electrons' responses are plain r²SCAN's. The spectrum is of independent electrons on a finer mesh, with the empty bands raised by HSE06's shift. Tauc's line is fitted where α is 100,000 to 400,000 per cm. The index is at 1550 nm, from that spectrum alone. The index leaves out the defects' absorption, below the Tauc gap or under 0.25 eV in r²SCAN. A nearly gapless cell's index can be a fifth from the others'.", "check_against_measurements": {"summary": "Against measurements on chalcogenide films and glasses, this method's mean error, and its root-mean-square error in a change, were: density 3% low and 4% (32 cases, and 1 with no value); Young's modulus 14% low and 20% (32 cases); index 7% high and 11% (18 cases); dielectric constant κ 4% high and 24% (8 cases, and 2 with no value); Tauc gap 22% low and 29% (27 cases). Over amorphous materials of all sorts, they were 1% high and 2% for 50 bond lengths, and 1% high and 13% for 53 coordination numbers. Between like materials the Tauc gap did no better than predicting no change. There were too few cases to judge dielectric constant κ. No formation energy or thermal conductivity was compared.", "properties": {"density": {"bar": "met", "least_change_taken_as_resolved": "10%"}, "Young's modulus": {"bar": "missed, with an error in a change of 20%, against a bar of 13% and 44% for predicting no change", "least_change_taken_as_resolved": "22%"}, "refractive index": {"bar": "missed, with an error in a change of 11%, against a bar of 3.5% and 22% for predicting no change", "least_change_taken_as_resolved": "13%"}, "mean bond length": {"bar": "missed, with an error in a change of 2.7% among films, against a bar of 2% and 22% for predicting no change", "least_change_taken_as_resolved": "4%"}, "mean coordination number": {"bar": "missed, with an error in a change of 13% (15% among films), against a bar of 10% and 69% for predicting no change", "least_change_taken_as_resolved": "17%"}}, "failed": {"Tauc gap, between like materials": "an error in a change of 29%, against a bar of 9% and 24% for predicting no change"}}, "atoms_in_the_cell": {"In": 12, "Se": 88}, "density_g_per_cm3": 4.449, "youngs_modulus_gpa": 13.87, "mean_coordination": 2.5, "mean_bond_length_angstrom": 2.508, "formation_energy_ev_per_atom": -0.091, "bulk_modulus_gpa": 11.116, "shear_modulus_gpa": 5.367, "failures": [], "structure_from_the_learned_potential": {"cubic_cell_side_angstrom": 14.415, "positions_angstrom": {"In": [[9.638, 5.077, 10.15], [0.813, 5.257, 1.116], [11.729, 5.317, 2.598], [13.319, 5.494, 8.764], [12.603, 7.546, 13.755], [11.378, 2.399, 8.365], [0.891, 6.452, 4.285], [6.495, 5.388, 11.978], [10.511, 5.463, 6.433], [8.195, 8.458, 12.082], [12.773, 8.259, 6.532], [9.617, 5.58, 13.805]], "Se": [[7.246, 12.699, 8.542], [6.65, 0.031, 1.229], [11.775, 9.978, 2.8], [3.326, 13.886, 5.263], [12.01, 3.907, 10.467], [1.542, 5.795, 11.244], [4.687, 3.66, 11.238], [8.224, 14.41, 3.001], [9.689, 10.125, 13.474], [4.378, 5.402, 0.341], [13.231, 10.76, 6.293], [11.798, 10.171, 10.027], [1.194, 3.992, 9.712], [4.323, 9.37, 8.481], [2.84, 4.278, 7.92], [12.74, 3.957, 6.645], [5.851, 9.754, 12.186], [6.079, 2.304, 9.857], [4.448, 13.2, 13.263], [11.374, 7.156, 4.632], [3.616, 12.47, 0.93], [1.056, 0.063, 5.111], [3.499, 7.418, 13.943], [13.272, 0.455, 8.272], [9.033, 3.827, 7.835], [2.677, 3.12, 4.402], [3.174, 0.76, 12.892], [1.766, 0.086, 11.205], [14.321, 7.33, 10.492], [13.569, 1.501, 0.807], [7.598, 6.836, 10.005], [14.045, 4.315, 3.256], [5.28, 0.176, 10.213], [4.953, 9.188, 2.365], [7.141, 6.386, 2.784], [9.6, 0.62, 13.712], [12.782, 12.21, 10.787], [8.828, 13.436, 12.22], [12.438, 1.883, 4.355], [8.058, 7.123, 6.314], [14.258, 9.346, 12.936], [2.658, 3.826, 0.06], [1.82, 10.969, 10.512], [10.046, 0.404, 9.558], [0.177, 12.326, 9.353], [9.894, 12.009, 5.035], [1.99, 9.098, 9.191], [7.293, 6.812, 14.045], [3.29, 5.393, 4.25], [6.45, 10.936, 3.054], [4.539, 5.604, 8.748], [11.629, 3.899, 0.163], [6.783, 14.404, 4.84], [1.223, 0.295, 1.331], [9.526, 10.578, 10.197], [4.468, 2.237, 3.248], [10.708, 7.119, 11.905], [2.343, 10.504, 0.825], [0.569, 13.32, 3.03], [8.066, 11.774, 13.721], [13.463, 4.976, 13.519], [10.782, 7.322, 1.199], [3.015, 0.534, 9.183], [8.353, 0.251, 7.942], [8.153, 4.309, 2.166], [12.013, 0.705, 2.25], [0.599, 7.04, 6.77], [6.402, 6.0, 4.92], [8.868, 8.816, 4.96], [11.229, 7.268, 8.385], [13.73, 10.47, 4.0], [7.587, 1.689, 14.282], [11.618, 13.246, 6.055], [3.373, 11.905, 6.511], [3.941, 8.716, 4.417], [9.845, 3.84, 3.699], [2.366, 10.327, 5.065], [6.148, 2.215, 4.933], [8.648, 10.891, 7.979], [0.128, 11.042, 0.123], [8.569, 3.728, 12.17], [4.421, 7.469, 7.213], [7.004, 10.364, 5.208], [0.871, 1.501, 7.801], [0.787, 7.683, 1.989], [10.428, 11.909, 2.749], [10.632, 0.931, 5.498], [4.448, 7.9, 11.807]]}}, "structure_relaxed_by_dft": {"cubic_cell_side_angstrom": 14.593, "positions_angstrom": {"In": [[9.854, 4.997, 10.452], [0.869, 5.15, 1.018], [12.031, 5.386, 2.569], [13.375, 5.583, 9.094], [12.997, 7.465, 13.727], [11.692, 2.469, 8.324], [1.076, 6.683, 4.019], [6.775, 5.458, 12.269], [10.787, 5.686, 6.646], [8.396, 8.525, 12.124], [13.056, 8.292, 6.292], [9.853, 5.678, 14.127]], "Se": [[7.515, 13.01, 8.814], [6.611, 0.163, 1.689], [11.012, 10.569, 2.419], [3.205, 13.994, 5.27], [12.256, 3.778, 10.613], [1.927, 5.527, 11.274], [4.79, 3.815, 12.012], [8.123, 0.778, 3.468], [9.613, 10.355, 13.615], [4.424, 5.654, 0.561], [12.99, 10.878, 5.808], [12.098, 10.319, 10.244], [1.724, 3.736, 9.842], [4.714, 9.284, 8.449], [2.81, 4.376, 7.778], [13.134, 4.254, 6.834], [5.895, 9.701, 12.058], [5.794, 2.79, 10.148], [4.492, 13.284, 13.677], [11.43, 7.162, 4.582], [3.574, 12.397, 1.049], [1.207, 0.648, 5.058], [3.503, 7.439, 13.922], [13.625, 0.442, 8.239], [9.353, 3.934, 7.964], [2.763, 3.448, 4.391], [3.173, 0.629, 13.268], [1.748, 0.038, 11.589], [0.322, 7.126, 10.506], [13.489, 1.024, 1.017], [7.789, 6.754, 10.148], [14.356, 4.378, 3.286], [5.291, 0.484, 10.42], [5.036, 9.091, 2.571], [7.348, 6.547, 2.852], [9.62, 0.403, 14.149], [13.246, 12.334, 10.836], [8.847, 13.731, 12.343], [12.485, 2.073, 4.527], [8.231, 7.205, 6.489], [14.583, 9.323, 12.85], [2.969, 3.831, 0.298], [2.15, 11.217, 10.443], [10.437, 0.539, 9.783], [0.364, 12.352, 9.257], [9.577, 12.42, 5.23], [2.453, 9.234, 9.296], [7.534, 7.056, 14.213], [3.526, 5.655, 4.07], [6.401, 10.914, 3.23], [4.842, 5.368, 8.31], [11.947, 3.892, 0.16], [6.951, 0.13, 5.399], [0.56, 13.879, 1.795], [9.828, 10.755, 10.377], [4.665, 2.219, 4.046], [10.906, 7.083, 12.029], [2.341, 10.446, 0.665], [14.274, 13.128, 3.713], [7.862, 11.896, 13.449], [13.765, 4.842, 13.575], [11.298, 7.484, 1.116], [3.2, 0.178, 9.558], [8.601, 0.494, 8.379], [8.45, 4.539, 1.934], [11.835, 0.789, 2.521], [0.868, 7.5, 6.422], [6.806, 5.884, 4.946], [8.896, 8.986, 5.189], [11.663, 7.553, 8.424], [13.179, 10.716, 3.459], [7.664, 1.565, 0.161], [11.448, 13.526, 6.124], [2.46, 11.938, 6.116], [3.506, 8.972, 4.333], [10.054, 3.873, 3.474], [2.044, 10.813, 4.086], [5.964, 2.119, 6.097], [8.876, 11.235, 8.189], [0.101, 10.967, 14.529], [8.799, 3.729, 12.518], [4.495, 7.435, 7.102], [6.936, 10.401, 5.417], [0.868, 1.458, 7.3], [0.821, 7.667, 1.627], [9.842, 12.559, 2.899], [10.691, 1.178, 5.792], [4.639, 7.728, 11.828]]}}, "run_times": ["melt and quench on a learned NEP in LAMMPS, and an anneal on PET-MAD-S 1.6, 6 runs (100 atoms): 1,015 to 1,211 s each on 4 vCPUs (AMD EPYC).", "r²SCAN+rVV10 relaxation in VASP, 6 runs (100 atoms): 800 to 2,986 s each on 16 vCPUs (AMD EPYC).", "a step, with no result, 4 runs: 85 to 127 s each on 16 vCPUs (AMD EPYC).", "r²SCAN+rVV10 elastic constants in VASP, 5 runs (100 atoms): 676 to 1,287 s each on 16 vCPUs (AMD EPYC).", "HSE06 levels in VASP, 4 runs (100 atoms): 156 to 196 s each on 16 vCPUs (AMD EPYC, Intel Xeon).", "r²SCAN optical spectrum in VASP, 4 runs (100 atoms): 567 to 843 s each on 16 vCPUs (AMD EPYC).", "r²SCAN+rVV10 elastic constants in VASP, with no result: 974 s on 16 vCPUs (AMD EPYC)."]}